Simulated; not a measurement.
{"formula": "Ba2LaPaAs4", "space_group": "P2/m", "property": "electric field gradients and quadrupole couplings", "method": {"name": "r²SCAN+rVV10", "program": "dft", "known_error": "In our tests on 74 crystals, 83 quadrupole couplings of various elements lay typically 10% from the measured ones, and within 25% four times in five, though small ones can be far off."}, "notes": ["The gradients are for atoms at rest. Vzz is the tensor's principal value of largest size. A coupling is the size of eQVzz/h, for the isotope's tabulated quadrupole moment Q (Stone, IAEA, INDC(NDS)-0833, 2021). A site's number counts its element's sites in the structure's order.", "Spin–orbit coupling is left out, which can move the gradients at and beside Pa. In our tests it moved some heavy elements' by next to nothing, and Bi's in Bi₂Se₃ by over half.", "The remaining notes are on the crystal's structure and ground state.", "Few compounds of Pa have been made, so a missing competing phase is likelier than usual."], "caution": "The crystal's structure or ground state is in some doubt; see the notes after the results.", "values": {"sites": {"Ba1": {"Vzz_1e21_V_per_m2": -5.5, "asymmetry": 0.47, "isotope": "137Ba", "quadrupole_coupling_size_MHz": 31.4, "highest_NQR_line_MHz": 16.2}, "Ba2": {"Vzz_1e21_V_per_m2": -7.03, "asymmetry": 0.47, "isotope": "137Ba", "quadrupole_coupling_size_MHz": 40.1, "highest_NQR_line_MHz": 20.8}, "La": {"Vzz_1e21_V_per_m2": 4.76, "asymmetry": 0.47, "isotope": "139La", "quadrupole_coupling_size_MHz": 23.7, "highest_NQR_line_MHz": 4.96}, "Pa": {"Vzz_1e21_V_per_m2": null}, "As1": {"Vzz_1e21_V_per_m2": 1.5, "asymmetry": 0.03, "Vzz_axis": "at 68° to its shortest bond (to Pa)", "isotope": "75As", "quadrupole_coupling_size_MHz": 11.3, "highest_NQR_line_MHz": 5.63}, "As2": {"Vzz_1e21_V_per_m2": 1.49, "asymmetry": 0.5, "Vzz_axis": "at 50° to its shortest bond (to Pa)", "isotope": "75As", "quadrupole_coupling_size_MHz": 11.2, "highest_NQR_line_MHz": 5.83}}}, "structure": {"cell": {"a": 7.604, "b": 4.398, "c": 7.873, "beta": 108.74}, "sites": [["Ba", "1a", 0, 0, 0], ["Ba", "1e", 0.5, 0.5, 0], ["La", "1f", 0, 0.5, 0.5], ["Pa", "1g", 0.5, 0, 0.5], ["As", "2m", 0.2581, 0, 0.7115], ["As", "2n", 0.2804, 0.5, 0.2939]], "relaxed_in": "r²SCAN+rVV10", "starting_structure": "a calculated one from the Alexandria database"}, "ground_state": {"method": "r²SCAN+rVV10", "program": "dft", "energy_above_hull_meV_per_atom": 4, "magnetic_order": "none"}, "notes_on_the_results": {"notes": ["In 10²¹ V/m², Vzz comes out as +14.5 (asymmetry 0.65) at Pa. That isn't given as a value, since the f shell may be partly filled, and this calculation can't be relied on for which of its orbitals are filled.", "By Löwdin's projections, As1's p orbital along the axis of Vzz holds 1.28 electrons, and the two across it 1.30 each on average; As2's p orbital along the axis of Vzz holds 1.27 electrons, and the two across it 1.28 each on average. These counts move charge from anions to cations, so they compare only between sites with like neighbours, and to about 0.03 electron. In our tests an imbalance of under 0.2 electron followed the gradient poorly.", "The remaining notes are on the crystal's structure and ground state.", "In r²SCAN+rVV10, a gap as narrow as this crystal's is often half the real one, or less."]}, "run_times": {"this_property": ["r²SCAN+rVV10 single point with electric field gradients (8 atoms, 144 k-points): 63 s on 4 vCPUs (Intel Xeon).", "r²SCAN+rVV10 single point (8 atoms, 144 k-points): 64 s on 4 vCPUs (Intel Xeon).", "Together these used 8.5 vCPU-minutes."]}}